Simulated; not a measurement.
{"formula": "SnO2", "space_group": "P4_2/mnm", "property": "sound speeds, the Debye temperature, and rough estimates of the thermal conductivity", "method": {"name": "Christoffel's equation for sound, starting from the crystal as relaxed in RPBE", "program": "dft", "run_in": "RPBE", "by_quantity": ["Debye temperature, longitudinal speed of sound, transverse speed of sound: RPBE, from the elastic constants"], "in_general": "The elastic constants, from strained cells in the ground state's own method, give the speeds and the Debye temperature. Cahill's model gives the conductivity of a glass, and Slack's formula a rough one for the crystal, with no scattering calculated and the anharmonicity guessed from Poisson's ratio. In our test on 51 measured crystals, with r²SCAN's elastic constants, Slack's was typically off by a factor of 2.6, either way. The ground state's own program gives the stresses. Our own scripts fit the elastic constants to them, and apply the published formulas."}, "structure": {"cell": {"a": 4.875, "c": 3.251}, "sites": [["Sn", "2a", 0, 0, 0], ["O", "4f", 0.3069, 0.3069, 0]], "relaxed_in": "RPBE", "starting_structure": "a measured one from the Crystallography Open Database"}, "values": {"longitudinal_sound_speed_of_a_polycrystal_in_km/s": 6.41, "shear_sound_speed_of_a_polycrystal_in_km/s": 3.55, "Debye_mean_of_the_sound_speeds_in_km/s": 3.86, "highest_sound_speed_in_any_direction_in_km/s": 7.43, "lowest_sound_speed_in_any_direction_in_km/s": 2.37, "acoustic_impedance_of_a_polycrystal_in_MRayl": 41.5, "Debye_temperature_from_the_elastic_constants_in_K": 490, "least_lattice_thermal_conductivity_at_300_K_by_Cahill's_model_in_W/(m_K)": 1.15, "lattice_thermal_conductivity_at_300_K_by_Slack's_formula_in_W/(m_K)": 16.2}, "notes_on_the_results": {"notes": ["Sound, from the elastic constants by the DFT code's RPBE: in a polycrystal 6.41 km/s lengthwise and 3.55 in shear, from a bulk modulus of 157 GPa, a shear modulus of 81.7 GPa and a density of 6.48 g/cm³. Its acoustic impedance is 41.5 MRayl.", "The three waves' speeds in km/s are 5.47, 5.07 and 3.53 along a; 7.43, 3.53 and 3.53 along c. Over all directions they range from 2.37 to 7.43.", "Debye temperature: 490 K, from a mean speed of 3.86 km/s, which is over the single crystal's directions and weights the slowest waves most.", "Cahill's model gives 1.15 W/(m K) at 300 K for the conductivity that its lattice would have as a glass, which is roughly the least that it could have.", "Slack's formula gives 16 W/(m K) at 300 K, for 6 atoms in the primitive cell and a Grüneisen parameter of 1.65, which is only guessed from Poisson's ratio, 0.28. No scattering of phonons was calculated."]}, "run_times": {"this_calculation": ["RPBE relaxation in a fixed cell for the elastic constants, 2 runs (6 atoms, 648 k-points): 7 s (4 steps) and 14 s (3 steps) on 16 vCPUs (Intel Xeon).", "RPBE relaxation in a fixed cell for the elastic constants, 2 runs (6 atoms, 648 k-points, 3 steps): 12 to 32 s each on 4 vCPUs (Intel Xeon).", "Together these used 8.5 vCPU-minutes."]}}